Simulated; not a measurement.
{"formula": "Pt9Ga2Sb", "space_group": "P4/mmm", "property": "plasma frequency and Fermi velocity", "method": {"name": "r²SCAN", "program": "The DFT code and BoltzTraP2 26.3.1", "known_error": "In our tests on 28 metals, its plasma frequencies missed the measured ones by 13% in the median and were mostly too high, most of all in the magnets Fe and FeSn, at 1.7 and 2.6 times the measured."}, "notes": ["BoltzTraP2 interpolated the bands from 126 irreducible k-points. The sums over the Fermi surface are at 300 K, without spin–orbit coupling. The plasma frequency is Drude's, unscreened. All electrons are taken to have one mean free path λ, which isn't calculated. Correlations that make electrons heavier are left out."], "structure": {"cell": {"a": 3.957, "c": 11.861}, "sites": [["Pt", "1a", 0, 0, 0], ["Pt", "2e", 0, 0.5, 0.5], ["Pt", "2g", 0, 0, 0.3367], ["Pt", "4i", 0, 0.5, 0.175], ["Ga", "2h", 0.5, 0.5, 0.3425], ["Sb", "1c", 0.5, 0.5, 0]], "relaxed_in": "r²SCAN", "starting_structure": "a calculated one from the Alexandria database"}, "values": {"plasma_frequency_eV": 2.41, "rms_fermi_velocity_1e5_m_per_s": 2.79, "resistivity_times_mean_free_path_1e-16_ohm_m2": 25.5, "lowest_plasma_frequency_eV": 2.14, "highest_plasma_frequency_eV": 2.53, "resistivity_times_mean_free_path_along_best_axis_1e-16_ohm_m2": 23.9, "resistivity_times_mean_free_path_along_worst_axis_1e-16_ohm_m2": 29.4}, "ground_state": {"method": "r²SCAN", "program": "dft", "energy_above_hull_meV_per_atom": 28, "magnetic_order": "none"}, "notes_on_the_results": {"notes": ["The plasma frequency is 2.53 eV in the ab plane and 2.14 along c, with a root mean square of 2.41. On their own k-mesh, these sums have 0.44 states per eV and atom at the Fermi level.", "The resistivity times λ is 23.9 × 10⁻¹⁶ Ω m² in the ab plane and 29.4 along c, with a harmonic mean of 25.5."]}, "run_times": {"this_property": ["r²SCAN single point with band energies (12 atoms, 256 k-points, bands at 56 k-points): 21 s on 4 vCPUs (AMD EPYC).", "r²SCAN single point with band energies, 2 runs (12 atoms, 256 k-points): 12 s (bands at 126 k-points) and 24 s (bands at 320 k-points) on 16 vCPUs (AMD EPYC).", "BoltzTraP2, band interpolation and Boltzmann transport, 2 runs (12 atoms, 8 bands): 3 s (56 irreducible k-points) and 3 s (126 irreducible k-points) on 4 vCPUs (AMD EPYC).", "Together these used 11 vCPU-minutes."]}}